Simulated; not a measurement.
{"formula": "Tm2Ti2O7", "space_group": "Fd-3m", "property": "point defect", "of": {"defect": "Al on Ti's site"}, "method": {"name": "HSE06 supercell at one k-point, with the atoms held where r²SCAN left them after a search in PBEsol, and corrected for its size", "program": "VASP 6.6.1, with our DFT code for the band gap and the permittivities, and pydefect 0.10.1 for the correction"}, "notes": ["Charges from +3 to −1 were calculated, in a supercell of 88 atoms whose images lie 10.0 Å apart. There, at one mean-value k-point, away from Γ, VASP relaxed 14 defect structures with PBEsol, and then, with r²SCAN, the best at each charge that the defect held. A relaxation stops, often at its first step in the second functional, once it is predicted to gain under 4 meV more in the first or 8 meV in the second, and that gain is counted. One that runs out of steps may have up to 50 meV left. The size correction (after Kumagai and Oba) uses a static permittivity of over 200.", "Only the nearest neighbours are listed, so longer bonds may be left out.", "In such a compound of Ti, HSE06's gap may be too wide as well as too narrow, and the levels' depths err with it.", "The remaining notes are on the crystal's structure and ground state.", "A real form can lie above another if it is made at high pressure or temperature. DFT can also misrank two forms, as r²SCAN puts rutile above anatase, and hcp Co above bcc.", "Tm is calculated as trivalent, with its 4f electrons held in the core, so their moment and levels are left out. Its PAW file is pslibrary's, regenerated with an added f projector that was set by agreement with VASP.", "Tm's empty 4f level may really lie below the conduction band, and narrow the gap.", "The gap in r²SCAN is usually too narrow, unless a real 4f level lies inside it."], "caution": "Some of these results are doubtful; see the notes after them.", "structure": {"origin_choice": 2, "cell": {"a": 9.996}, "sites": [["Tm", "16c", 0, 0, 0], ["Ti", "16d", 0.5, 0.5, 0.5], ["O", "8a", 0.125, 0.125, 0.125], ["O", "48f", 0.4176, 0.125, 0.125]], "relaxed_in": "r²SCAN", "starting_structure": "a calculated one from the Materials Project"}, "values": {"host_band_gap_eV": 4.41, "stable_charges": [2, -1], "further_charges_may_be_stable": true, "transition_levels": [{"charges": "+2/-1", "above_valence_band_eV": 1.04, "below_conduction_band_eV": 3.37}]}, "ground_state": {"method": "r²SCAN", "program": "our DFT code", "energy_above_hull_meV_per_atom": 16, "magnetic_order_without_4f_moments": "none"}, "notes_on_the_results": {"notes": ["VASP then ran HSE06 on four of the defect's structures and on the perfect cell, with the atoms held. Those are the states that were stable in r²SCAN or might become so, and the hybrid hasn't tested any other charge. The valence-band top is the perfect cell's highest level, moved by r²SCAN's step from its k-point to the true top, and the gap of 4.4 eV is HSE06's by our DFT code. The 4f electrons of Tm are held in the core, so any band edge, level or trapping that they would bring is left out.", "As the Fermi level rises through the gap, the defect's charge goes from +2 to −1. (+2/−1) lies 1.04 eV above the valence-band top and 3.37 eV below the conduction-band bottom. It takes more than one electron at once (negative U), and there the charge +1 lies 0.01 eV higher and 0 lies 0.47 eV higher.", "Counting from the valence-band top, the study from r²SCAN's energies, in the same gap, has (+2/−1) at 0.90 eV.", "At a charge of −1, it has 6 O at 1.92 Å, where Ti had 6 O at 1.95 Å. At a charge of +2, with one unpaired electron and 83% of the atoms' spin on two O, it has 6 O at 1.77 to 1.98 Å, where Ti had 6 O at 1.95 Å, and lies 0.3 Å off the site, and two O have formed a bond of 1.38 Å.", "At a charge of +2, HSE06 leaves a force of 1.4 eV/Å, net of any in the perfect cell, on an atom, so that state might gain up to some tenths of an eV by relaxing.", "The remaining notes are on the crystal's structure and ground state.", "The crystal lies 16 meV per atom above another structure of this formula, one from the Materials Project in space group P2_1."], "on_the_method": {"known_error": "Only two deep acceptors' levels were checked, which were 0.06 and 0.13 eV deeper than measured."}}, "run_times": {"this_property": ["Our DFT code, r²SCAN single point (22 atoms, 4×4×4 k-mesh): 8 s on 4 vCPUs (AMD EPYC).", "Our DFT code, HSE06 single point with band energies (22 atoms, 3×3×3 k-mesh, bands at 1 k-point): 32 s on 16 vCPUs (AMD EPYC).", "Our DFT code, r²SCAN single point with band energies (22 atoms, 4×4×4 k-mesh, bands at 4 k-points): 5 s on 4 vCPUs (AMD EPYC).", "Our DFT code, r²SCAN DFPT Γ-point phonons, permittivity and Born charges with their ground state (22 atoms, 4×4×4 k-mesh, 6×6×6 k-mesh for the field's response in a reduced basis): 6.0 min on 16 vCPUs (AMD EPYC).", "pydefect, finite-size charge corrections, 24 runs: 2 to 4 s each on 4 vCPUs, summing to 58 s.", "Its runs, timed or not, include those on the perfect crystal, and the semilocal search for the defect's structures."]}}